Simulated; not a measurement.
{"formula": "Ag6SnF12", "space_group": "R-3", "property": "plasma frequency and Fermi velocity", "method": {"name": "r²SCAN", "program": "The DFT code and BoltzTraP2 26.3.1", "known_error": "In our tests on 28 metals, its plasma frequencies missed the measured ones by 13% in the median and were mostly too high, most of all in the magnets Fe and FeSn, at 1.7 and 2.6 times the measured."}, "notes": ["BoltzTraP2 interpolated the bands from 376 irreducible k-points. The sums over the Fermi surface are at 300 K, without spin–orbit coupling. The plasma frequency is Drude's, unscreened. All electrons are taken to have one mean free path λ, which isn't calculated. Correlations that make electrons heavier are left out.", "These are the figures of the magnetic order that is given, and can change much with that order.", "The remaining notes are on the crystal's structure and ground state.", "Without a U, r²SCAN can turn an insulating oxide or halide with moments into a metal.", "r²SCAN can give a metal moments that are too large, or that the real one lacks, and can choose the wrong order."], "values": {"plasma_frequency_eV": 0.55, "rms_fermi_velocity_1e5_m_per_s": 0.6, "resistivity_times_mean_free_path_1e-16_ohm_m2": 104, "lowest_plasma_frequency_eV": 0.34, "highest_plasma_frequency_eV": 0.63, "resistivity_times_mean_free_path_along_best_axis_1e-16_ohm_m2": 80.5, "resistivity_times_mean_free_path_along_worst_axis_1e-16_ohm_m2": 250, "spin_polarisation_of_current_percent": -100}, "structure": {"cell": {"a": 10.101, "c": 9.754}, "sites": [["Ag", "18f", 0.0389, 0.2474, 0.6463], ["Sn", "3a", 0, 0, 0], ["F", "18f", 0.0194, 0.2312, 0.3974], ["F", "18f", 0.0547, 0.1826, 0.8866]], "relaxed_in": "r²SCAN", "starting_structure": "a calculated one from the Open Quantum Materials Database"}, "ground_state": {"method": "r²SCAN", "program": "dft", "energy_above_hull_meV_per_atom": 5, "magnetic_order": "ferromagnetic"}, "notes_on_the_results": {"notes": ["The plasma frequency is 0.63 eV in the ab plane and 0.34 along c, with a root mean square of 0.55.", "The resistivity times λ is 80.5 × 10⁻¹⁶ Ω m² in the ab plane and 250 along c, with a harmonic mean of 104.", "The mean plasma frequency is 0.00 eV for the majority spin and 0.55 eV for the minority spin, which add in squares. In these sums the two spins have 0.00 and 0.49 states per eV and atom. With one relaxation time, the current's spin polarisation is 100%, in favour of the minority spin.", "The remaining notes are on the crystal's structure and ground state.", "The ground state's Fermi level lies about 0.3 eV below a gap of about 1.3 eV, with 2 holes between them for every 19 atoms."]}, "run_times": {"this_property": ["r²SCAN single point with band energies, 5 runs (19 atoms, 324 k-points, spin-polarised): from 41 s (bands at 156 k-points) to 67 s (bands at 376 k-points) on 16 vCPUs, summing to 4.7 min.", "BoltzTraP2, band interpolation and Boltzmann transport, 3 runs (19 atoms, 9 bands): from 4 s (50 irreducible k-points) to 4 s (376 irreducible k-points) on 4 vCPUs (AMD EPYC), summing to 12 s.", "Together these used 76 vCPU-minutes."]}}